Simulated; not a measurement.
{"formula": "LiTlHPO3", "space_group": "C2", "property": "second-order optical susceptibility", "method": {"name": "r²SCAN perturbation theory to third order, for the electrons at low frequency with the ions held, on the structure from r²SCAN+rVV10", "program": "The DFT code, with our own scripts for the figures over directions", "known_error": "In our tests on 17 crystals with gaps over 1.5 eV in r²SCAN, a main entry was typically 15% from the one measured with infrared light and at worst 3 times it, in NaNO₂, and small entries were far rougher."}, "notes": ["The response has local fields but no excitons, and keeps r²SCAN's own gap, which is about 4.6 eV on its k-mesh, though a mesh can miss the band edges.", "d is half of χ⁽²⁾, in Voigt's notation with x, y and z along a, b and c. Symmetry, and Kleinman's at low frequency, gives the entries that aren't listed, and all change sign in the inverted crystal.", "A powder's d is Kurtz and Perry's root mean square over orientations, which ignores phase matching. The largest d is a size, without its sign.", "Miller's ratio is the powder's d over the cube of the mean linear susceptibility.", "The tests that give the known error had no compound of Tl.", "The values leave out spin–orbit coupling.", "The remaining notes are on the crystal's structure and ground state.", "The gap in r²SCAN+rVV10 is typically 20 to 30% too narrow, by our tests.", "With spin–orbit coupling a gap in r²SCAN+rVV10 is usually too narrow, so it needn't be nearer the real one than the gap without."], "structure": {"cell": {"a": 14.194, "b": 5.006, "c": 5.317, "beta": 90.73}, "sites": [["Li", "4c", 0.2483, 0, 0.1843], ["Tl", "4c", 0.0891, 0.0319, 0.7497], ["H", "4c", 0.0568, 0.6013, 0.2177], ["P", "4c", 0.1429, 0.4919, 0.3083], ["O", "4c", 0.1362, 0.1904, 0.268], ["O", "4c", 0.1494, 0.5633, 0.5871], ["O", "4c", 0.2202, 0.6218, 0.1512]], "relaxed_in": "r²SCAN+rVV10", "starting_structure": "a measured one from the Crystallography Open Database"}, "values": {"powder_d_pm_per_V": 2.51, "largest_d_with_pump_and_harmonic_polarised_alike_pm_per_V": 3.59, "light_polarised_for_that_d": "at θ = 31° from z and φ = 103° from x", "d_pm_per_V": {"d23": 3.53, "d22": -3.52, "d16": 0.79, "d14": -0.38}, "refractive_indices_for_light_polarised": {"along b": 1.81, "at θ = 64° from z and φ = 0° from x": 1.829, "at θ = 26° from z and φ = 180° from x": 1.858}, "miller_ratio_pm_per_V": 0.191}, "ground_state": {"method": "r²SCAN+rVV10", "program": "dft", "energy_above_hull_meV_per_atom": 1, "magnetic_order": "none"}, "run_times": {"this_property": ["r²SCAN DFPT Raman tensors and χ⁽²⁾ with their ground state (14 atoms, 3×3×3 k-mesh, 180-point k-mesh for the density and further k-points of its own for the field's response): 65 s on 16 vCPUs (AMD EPYC)."]}}